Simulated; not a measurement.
{"formula": "Li2CrF6", "space_group": "P2_1/c", "property": "band gap and magnetic moments under pressure", "method": {"name": "r²SCAN+U (U = 1 eV on Cr), from cells of slightly less and more volume with the shape and atoms relaxed, at 0 K", "program": "dft", "known_error": "In our tests of r²SCAN on nine mostly stiff crystals without moments, the gap's dE/d ln V was on average 1.0 eV from the measured one and its dE/dP 7 meV per GPa, though a soft crystal's error per GPa can be many times that, and those tests say nothing of a magnet's slopes."}, "notes": ["The remaining notes are on the crystal's structure and ground state.", "In our tests on five chlorides and bromides, the gap in r²SCAN with a U was up to 1.5 eV too narrow. We have tested no fluoride, whose gap may be several eV too narrow.", "r²SCAN+U can choose the wrong magnetic order, or give one to a crystal that really has none."], "caution": "Some of these results are doubtful; see the notes after them.", "values": {"gap_slope_with_pressure_meV_per_GPa": -13.4, "gap_slope_with_log_volume_eV": 0.77, "least_direct_gap_slope_with_log_volume_eV": 0.77, "log_moment_slope_with_log_volume": 0.09, "hydrostatic_bulk_modulus_GPa": 57.3}, "structure": {"cell": {"a": 4.56, "b": 4.562, "c": 9.878, "beta": 116.67}, "sites": [["Li", "4e", 0.3462, -0.0015, 0.3348], ["Cr", "2a", 0, 0, 0], ["F", "4e", 0.0428, 0.6919, 0.349], ["F", "4e", 0.2799, 0.2185, 0.4988], ["F", "4e", 0.348, 0.6941, 0.655]], "relaxed_in": "r²SCAN+U (U = 1 eV on Cr)", "starting_structure": "a calculated one from the Materials Project"}, "ground_state": {"method": "r²SCAN+U", "program": "dft", "energy_above_hull_meV_per_atom": 0, "band_gap_eV": 1.14, "magnetic_order": "ferromagnetic", "kind_of_order_is_decided_in_this_method": false}, "notes_on_the_results": {"notes": ["With 2% less and more volume (steps of 0.02 in ln V), and the shape and atoms relaxed, in the same magnetic order, the pressure changes by +1.21 and −1.08 GPa, which is a bulk modulus of 57.3 GPa. Each 1% of volume changes a by 0.33%, b by 0.33% and c by 0.33%, and the angles too.", "The r²SCAN+U gap changes by −16 meV when squeezed and by +15 meV when stretched, so dE/d ln V is 0.77 eV and dE/dP is −13.4 meV per GPa.", "The gap stays direct, so the least direct gap has nearly the same slope.", "The integral of the spin density's size, which is 0.25 μB per atom, changes by −0.18% when squeezed and by +0.16% when stretched, so d ln m/d ln V is 0.09. The net moment doesn't change.", "A slope of under 1 eV in the volume is within the method's error, so even its sign is unsure.", "The remaining notes are on the crystal's structure and ground state.", "The magnetic order is undecided, since the lowest states are too close to rank with confidence."]}, "run_times": {"this_property": ["r²SCAN+U relaxation in a fixed cell, 7 runs (18 atoms, 192 k-points, spin-polarised): from 24 s (1 step) to 52 s (5 steps) on 16 vCPUs (AMD EPYC), summing to 4.5 min.", "r²SCAN+U single point with band energies, 3 runs (18 atoms, 192 k-points, bands at 57 k-points, spin-polarised): 18 to 24 s each on 16 vCPUs (AMD EPYC), summing to 65 s.", "Together these used 90 vCPU-minutes."]}}